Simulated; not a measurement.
{"formula": "TeSe2", "space_group": "P2_1", "property": "piezoelectric response", "method": {"name": "r²SCAN+rVV10, from the Berry phases and stresses of strained cells, the Born charges and the vibrations at Γ, at 0 K, with the response to a field in r²SCAN", "program": "dft", "known_error": "In our tests of r²SCAN on three crystals like wurtzite, d₃₃ was 2 to 20% from the measured one, and a soft crystal's coefficients, or those whose electrons' and atoms' parts largely cancel, can be much further off."}, "notes": ["The coefficients are the independent ones of one domain, in Voigt's notation, with x along a and y in the plane of a and b. e is for a held strain, and d for a free crystal. Both change sign in the inverted crystal.", "The values leave out spin–orbit coupling.", "The remaining notes are on the crystal's structure and ground state.", "Without spin–orbit coupling, a narrow gap in r²SCAN+rVV10 of a compound of Sb, Te, Hg or Tl can be too wide as well as too narrow."], "caution": "Some of these results are doubtful; see the notes after them.", "values": {"largest_longitudinal_e_C_per_m2": 1.95, "largest_longitudinal_d_pC_per_N": 109, "largest_shear_d_pC_per_N": 147, "size_of_hydrostatic_d_pC_per_N": 49.0, "largest_longitudinal_g_mV_m_per_N": 250, "largest_thickness_coupling_k2_percent": 45.6, "largest_shear_thickness_coupling_k2_percent": 30.2, "largest_clamped_film_e31f_C_per_m2": 1.04, "largest_harvesting_figure_GPa": 5.4, "e_C_per_m2": {"e14": 0.08, "e16": 0.18, "e21": 0.69, "e22": 1.95, "e23": -0.23, "e25": -0.06, "e34": -0.12, "e36": 0.17}, "d_pC_per_N": {"d14": 15.8, "d16": 11.8, "d21": 10.8, "d22": 109, "d23": -71.2, "d25": -25.9, "d34": -36.5, "d36": 18.0}, "elastic_constants_GPa": {"C11": 58.7, "C12": 11.2, "C13": 16.3, "C22": 22.9, "C23": 9.4, "C33": 20.0, "C44": 4.1, "C55": 3.5, "C66": 12.8, "C15": 0.4, "C25": 0.3, "C35": 0.1, "C46": 1.6}}, "structure": {"cell": {"a": 5.245, "b": 4.15, "c": 8.799, "beta": 102.66}, "sites": [["Te", "2a", 0.0989, 0, 0.2296], ["Se", "2a", 0.2839, 0.8975, 0.8781], ["Se", "2a", 0.489, 0.391, 0.331]], "relaxed_in": "r²SCAN+rVV10", "starting_structure": "a calculated one from the Alexandria database"}, "ground_state": {"method": "r²SCAN+rVV10", "program": "dft", "energy_above_hull_meV_per_atom": 28, "magnetic_order": "none"}, "notes_on_the_results": {"notes": ["The longitudinal e is largest in size along b, at +1.95 C/m². Of that, +0.48 comes from the electrons with the atoms held, and +1.47 from the atoms' shifts, to which the vibration at 99 cm⁻¹ (54% Se and 46% Te, by kinetic energy) gives +1.01.", "A plate's most nearly longitudinal thickness vibration has a coupling k² of up to 45.6%, with the plate's normal along b. Along it, the static permittivity with the cell held is 22.4, and the stiffness against stretching is 23 GPa. A shear thickness vibration's k² is up to 30.2%, with the normal along (x, y, z) = (−0.05, 0.63, 0.78). Its motion is along (x, y, z) = (−0.16, −0.65, 0.74), with an e of 0.58 C/m² in size and a stiffness at zero field of 6.3 GPa. The static permittivity along that normal is 13.9.", "In a film that its substrate holds in the plane, the transverse coefficient e₃₁,f, which is the charge on its faces for a stretch in the plane, is up to 1.04 C/m² in size, with the film's normal along b. With that normal, e₃₁,f is −1.04 C/m² for a stretch along (x, y, z) = (0.11, 0.00, 0.99), against −0.26 for one across that. Of the −1.04, −0.49 comes from the electrons with the atoms held, and −0.55 from the atoms' shifts, to which the vibration at 99 cm⁻¹ (54% Se and 46% Te, by kinetic energy) gives −0.64. The harvesting figure e₃₁,f²/ε is up to 5.4 GPa, with the normal along (x, y, z) = (−0.21, 0.37, 0.91), where e₃₁,f is 0.74 C/m² in size and the film's relative permittivity is 11.3.", "In size, the largest longitudinal d is 109 pC/N, along b. The largest voltage coefficient g of a plate with electrodes on its faces, which is d over the free crystal's permittivity, both along its normal, is 250 mV m/N, along b. The largest shear coefficient of any cut is 147 pC/N in size, with the field along (x, y, z) = (0.07, 0.83, 0.55), and the shear in a plane that contains the field. The hydrostatic coefficient, which is the polarisation that an equal pressure on all sides gives, is 49.0 pC/N in size. For a field along the polar axis, in whichever sense gives the larger result, the least of the three principal strain coefficients is −73.2 pC/N.", "A run warned that its k-mesh is coarse for the Berry phase, since the states at two neighbouring points overlap by only 0.79. So e and the figures that follow from it may be off, by an amount that we haven't tested.", "The remaining notes are on the crystal's structure and ground state.", "The crystal lies 28 meV per atom above another structure of this formula, one from the Materials Project in space group C2."]}, "run_times": {"this_property": ["r²SCAN+rVV10 finite-difference Γ-point phonons with their ground state (6 atoms, 120 k-points): 67 s on 16 vCPUs (AMD EPYC).", "r²SCAN DFPT permittivity and Born charges with their ground state (6 atoms, 120 k-points, further k-points of its own for the field's response): 50 s on 16 vCPUs (AMD EPYC).", "r²SCAN+rVV10 single point with Berry-phase polarisation, 5 runs (6 atoms, 224 k-points): 23 to 26 s each on 4 vCPUs (AMD EPYC), summing to 2.0 min.", "r²SCAN+rVV10 single point with Berry-phase polarisation, 4 runs (6 atoms, 224 k-points): 11 to 14 s each on 16 vCPUs (AMD EPYC), summing to 47 s.", "Together these used 52 vCPU-minutes."]}}